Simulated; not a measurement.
{"formula": "AuPSe", "space_group": "Pca2_1", "property": "refractive index and optical absorption", "method": {"name": "r²SCAN+rVV10 by independent particles, moved to HSE06's gap, without excitons, local fields, phonons or spin–orbit coupling", "program": "dft", "known_error": "In our tests on 54 crystals with direct gaps over 1.2 eV, it missed the refractive index measured below the gap by 3% on average, while Abbe numbers were about a quarter too high, and absorption near the edge was often only half the measured."}, "notes": ["Local fields would lower the index and the absorption most for light polarised perpendicular to its layers. In our tests on four layered semiconductors, that index less the one within the layers was 0.2 to 0.6 too high, so a large birefringence may be half the real one, and a small one many times too small or of the wrong sign. If p, d or f levels of Au form a band edge, spin–orbit coupling mixes them, which can brighten a weak or forbidden transition, though not one that parity forbids.", "Coordinates of k are in the reciprocal axes of the conventional cell."], "caution": "The crystal's structure or ground state is in some doubt; see the notes after the results.", "structure": {"cell": {"a": 7.961, "b": 5.852, "c": 5.685}, "sites": [["Au", "4a", 0.0022, 0.2317, 0], ["P", "4a", 0.0927, 0.1363, 0.3881], ["Se", "4a", 0.0931, 0.6418, 0.0922]], "relaxed_in": "r²SCAN+rVV10", "starting_structure": "a calculated one from the Alexandria database"}, "values": {"refractive_index_at_long_wavelengths": 3.91, "electronic_permittivity": 15.3, "refractive_index_at_589_nm": 5.21, "refractive_index_at_589_nm_by_polarisation": {"along a": 3.44, "along b": 5.73, "along c": 6.09}, "birefringence_at_long_wavelengths": 1.234, "birefringence_at_589_nm": 2.653, "abbe_number": null, "onset_of_direct_absorption_at_1_per_μm_eV": 1.15, "onset_above_band_gap_eV": 0.44, "onset_of_direct_absorption_at_10_per_μm_eV": 1.61, "direct_absorption_at_589_nm_per_μm": 51, "efficiency_of_an_ideal_solar_cell_0.5_μm_thick_by_direct_absorption_percent": 16.5}, "ground_state": {"method": "r²SCAN+rVV10", "program": "dft", "energy_above_hull_meV_per_atom": 61, "magnetic_order": "none"}, "notes_on_the_results": {"notes": ["Every transition is moved up by 0.34 eV, which makes the least direct gap 1.11 eV, as in HSE06. The band gap in HSE06 is 0.71 eV, and without phonons nothing is absorbed between the two.", "The transition across r²SCAN+rVV10's least direct gap, at a point near k = (0, 0.5, 0.36), is forbidden or nearly so: its Kane energy 2|p|²/m is under 0.01 eV. The first transition at that point whose mean Kane energy is 1 eV or more lies 0.40 eV higher.", "The polarisations' onsets lie close together: their spread, from where one reaches 1 per μm to where all do, is 0.05 eV.", "Up to 8 eV, the mean ε₂, smoothed by 0.1 eV, has peaks of 27 at 2.2 eV and 13 at 4.0 eV.", "Light of 589 nm lies above the direct gap, so the index there is the real part of a complex one, which we haven't tested and which can change fast with the wavelength. The mean index doesn't rise from 656 nm to 486, where it is 5.36 and 3.02, so it has no Abbe number.", "Sunlight (AM1.5G) offers 60.2 mA/cm² above the band gap of 0.71 eV, of which a film 500 nm thick on a mirror, with no reflection at its front, absorbs 42.5 by direct transitions. With only the radiative loss of a perfect absorber with that gap, a film's efficiency would be 16.5%. With so indirect a gap a real film also absorbs with a phonon's help, as silicon does, and could be far more efficient.", "The onsets share the error of HSE06's gap. In our tests on 27 semiconductors to which it gave under 1 eV, HSE06 missed the measured gap by 0.2 eV on average.", "The remaining notes are on the crystal's structure and ground state.", "In r²SCAN+rVV10, a gap as narrow as this crystal's is often half the real one, or less."]}, "run_times": {"this_property": ["HSE06 single point with band energies (12 atoms, 64 k-points, bands at 5 k-points): 41 s on 16 vCPUs (AMD EPYC).", "r²SCAN+rVV10 single point with independent-particle optics (12 atoms, 108 k-points, 130 bands, k·p interpolation between the k-points): 1.7 min on 4 vCPUs (AMD EPYC).", "r²SCAN+rVV10 single point with independent-particle optics (12 atoms, 108 k-points, 1 k-point for the optics, 18 empty bands): 62 s on 4 vCPUs (AMD EPYC).", "Together these used 22 vCPU-minutes."]}}